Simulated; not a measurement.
{"series": "The ions of Mo(NtBu)ₙF2, in the gas", "what_changes": "the number of NtBu ligands, n", "about": "These values are gathered from the members' own records, and the series may have further members that aren't given here. A pair of members is compared in the methods that have both. The methods disagree on it if two put it in opposite orders, each by more than any stated margin, and it's otherwise too close to tell if one is within that margin. Signs are counted likewise. A percentage is null where the mean size is within the margin. Agreement between methods doesn't show that they're right.", "quantities": [{"quantity": "the vertical ionisation energy, in eV", "methods_and_checks": ["Single points in PySCF, in a triple-zeta basis with diffuse functions (quadruple zeta for CCSD(T)), on ωB97X-D3(BJ) structures, with a shared spin–orbit shift and, unless the value is vertical, zero-point energy. A member may never have been made. The check that follows covers only the members that are marked as within it. On 24 measured vertical ionisation energies of transition metals' compounds (d⁰ and d¹⁰ halides and oxides, metallocenes and two carbonyls), ωB97M-V is off by a mean of 0.22 eV (2.3%), which passes the limit of 5% that was set beforehand, as do its trends."], "members": [{"member": "MoF2", "ωB97M-V": 8.83, "PBE0-D3(BJ)": 8.97, "r²SCAN-D4": 9.04, "B2GP-PLYP-D3(BJ)": 8.9, "CCSD(T)": 8.99}, {"member": "Mo(NtBu)F2", "note": "In the reference determinant of B2GP-PLYP-D3(BJ), Mo(NtBu)F2⁺ at the neutral's structure is a mixture of spins (⟨S²⟩ is 0.97, against 0.75 for a pure doublet), which makes B2GP-PLYP-D3(BJ) less sure.", "ωB97M-V": 8.43, "PBE0-D3(BJ)": 8.38, "r²SCAN-D4": 8.12, "B2GP-PLYP-D3(BJ)": 8.37}, {"member": "Mo(NtBu)2F2", "note": "In the reference determinant of B2GP-PLYP-D3(BJ), Mo(NtBu)2F2⁺ at the neutral's structure is a mixture of spins (⟨S²⟩ is 1.03, against 0.75 for a pure doublet), which makes B2GP-PLYP-D3(BJ) less sure.", "ωB97M-V": 8.95, "PBE0-D3(BJ)": 8.71, "r²SCAN-D4": 8.54, "B2GP-PLYP-D3(BJ)": 9.43}], "agreement": {"margin": 0.05, "all methods": {"on_each_member's_sign": {"agree": 3, "disagree": 0}, "on_each_pair's_order": {"agree": 2, "disagree": 1}}, "PBE0-D3(BJ) against ωB97M-V": {"on_each_member's_sign": {"agree": 3, "disagree": 0}, "on_each_pair's_order": {"agree": 2, "disagree": 1}, "mean_difference": -0.05, "mean_absolute_difference_as_percent_of_the_mean_size": 1.6, "mean_absolute_difference_in_changes_between_members_as_percent_of_their_mean_size": 73.1}, "r²SCAN-D4 against ωB97M-V": {"on_each_member's_sign": {"agree": 3, "disagree": 0}, "on_each_pair's_order": {"agree": 2, "disagree": 1}, "mean_difference": -0.17, "mean_absolute_difference_as_percent_of_the_mean_size": 3.5, "mean_absolute_difference_in_changes_between_members_as_percent_of_their_mean_size": 119.2}, "B2GP-PLYP-D3(BJ) against ωB97M-V": {"on_each_member's_sign": {"agree": 3, "disagree": 0}, "on_each_pair's_order": {"agree": 3, "disagree": 0}, "mean_difference": 0.163, "mean_absolute_difference_as_percent_of_the_mean_size": 2.3, "mean_absolute_difference_in_changes_between_members_as_percent_of_their_mean_size": 103.8}}}, {"quantity": "the adiabatic ionisation energy, in eV", "methods_and_checks": ["Single points in PySCF, in a triple-zeta basis with diffuse functions (quadruple zeta for CCSD(T)), on ωB97X-D3(BJ) structures, with a shared spin–orbit shift and, unless the value is vertical, zero-point energy. A member may never have been made. Each ion has the lowest form that any start reached. Other isomers weren't searched for, and may lie lower. The check that follows covers only the members that are marked as within it. On 23 measured adiabatic ionisation energies of transition metals' compounds (small oxides, carbonyls, Cp compounds and three monofluorides), ωB97M-V is off by a mean of 0.22 eV (2.9%), which passes the limit of 5% that was set beforehand, as do its trends."], "members": [{"member": "MoF2", "ωB97M-V": 8.67, "PBE0-D3(BJ)": 8.78, "r²SCAN-D4": 8.89, "B2GP-PLYP-D3(BJ)": 8.75, "CCSD(T)": 8.84}, {"member": "Mo(NtBu)F2", "note": "In the reference determinant of B2GP-PLYP-D3(BJ), Mo(NtBu)F2⁺ is a mixture of spins (⟨S²⟩ is 0.90, against 0.75 for a pure doublet), which makes B2GP-PLYP-D3(BJ) less sure.", "ωB97M-V": 7.93, "PBE0-D3(BJ)": 7.84, "r²SCAN-D4": 7.63, "B2GP-PLYP-D3(BJ)": 7.76}, {"member": "Mo(NtBu)2F2", "note": "In the reference determinant of B2GP-PLYP-D3(BJ), Mo(NtBu)2F2⁺ is a mixture of spins (⟨S²⟩ is 1.04, against 0.75 for a pure doublet), which makes B2GP-PLYP-D3(BJ) less sure.", "ωB97M-V": 8.23, "PBE0-D3(BJ)": 8.0, "r²SCAN-D4": 7.86, "B2GP-PLYP-D3(BJ)": 8.69}], "agreement": {"margin": 0.05, "all methods": {"on_each_member's_sign": {"agree": 3, "disagree": 0}, "on_each_pair's_order": {"agree": 3, "disagree": 0}}, "PBE0-D3(BJ) against ωB97M-V": {"on_each_member's_sign": {"agree": 3, "disagree": 0}, "on_each_pair's_order": {"agree": 3, "disagree": 0}, "mean_difference": -0.07, "mean_absolute_difference_as_percent_of_the_mean_size": 1.7, "mean_absolute_difference_in_changes_between_members_as_percent_of_their_mean_size": 45.9}, "r²SCAN-D4 against ωB97M-V": {"on_each_member's_sign": {"agree": 3, "disagree": 0}, "on_each_pair's_order": {"agree": 3, "disagree": 0}, "mean_difference": -0.15, "mean_absolute_difference_as_percent_of_the_mean_size": 3.6, "mean_absolute_difference_in_changes_between_members_as_percent_of_their_mean_size": 79.7}, "B2GP-PLYP-D3(BJ) against ωB97M-V": {"on_each_member's_sign": {"agree": 3, "disagree": 0}, "on_each_pair's_order": {"agree": 3, "disagree": 0}, "mean_difference": 0.123, "mean_absolute_difference_as_percent_of_the_mean_size": 2.9, "mean_absolute_difference_in_changes_between_members_as_percent_of_their_mean_size": 85.1}}}, {"quantity": "the adiabatic electron affinity, in eV", "methods_and_checks": ["Single points in PySCF, in a triple-zeta basis with diffuse functions (quadruple zeta for CCSD(T)), on ωB97X-D3(BJ) structures, with a shared spin–orbit shift and, unless the value is vertical, zero-point energy. A member may never have been made. Each ion has the lowest form that any start reached. Other isomers weren't searched for, and may lie lower. The check that follows covers only the members that are marked as within it. On 36 measured adiabatic electron affinities of transition metals' compounds (mostly oxides and carbonyls, with only two halides), ωB97M-V is off by a mean of 0.20 eV (9.8%), which passes the limit of 12% that was set beforehand, as do its trends."], "members": [{"member": "MoF2", "note": "The quartet of MoF2⁻ lies too close to its sextet to be sure of its spin.", "ωB97M-V": 1.29, "PBE0-D3(BJ)": 1.39, "r²SCAN-D4": 1.34, "B2GP-PLYP-D3(BJ)": 1.36, "CCSD(T)": 1.43}, {"member": "Mo(NtBu)F2", "ωB97M-V": 1.29, "PBE0-D3(BJ)": 1.09, "r²SCAN-D4": 1.1, "B2GP-PLYP-D3(BJ)": 1.3}, {"member": "Mo(NtBu)2F2", "ωB97M-V": 1.3, "PBE0-D3(BJ)": 1.13, "r²SCAN-D4": 1.05, "B2GP-PLYP-D3(BJ)": 0.88}], "agreement": {"margin": 0.05, "all methods": {"on_each_member's_sign": {"agree": 3, "disagree": 0}, "on_each_pair's_order": {"agree": 0, "disagree": 0, "too_close_to_tell": 3}}, "PBE0-D3(BJ) against ωB97M-V": {"on_each_member's_sign": {"agree": 3, "disagree": 0}, "on_each_pair's_order": {"agree": 0, "disagree": 0, "too_close_to_tell": 3}, "mean_difference": -0.09, "mean_absolute_difference_as_percent_of_the_mean_size": 12.1, "mean_absolute_difference_in_changes_between_members_as_percent_of_their_mean_size": null}, "r²SCAN-D4 against ωB97M-V": {"on_each_member's_sign": {"agree": 3, "disagree": 0}, "on_each_pair's_order": {"agree": 0, "disagree": 0, "too_close_to_tell": 3}, "mean_difference": -0.13, "mean_absolute_difference_as_percent_of_the_mean_size": 12.6, "mean_absolute_difference_in_changes_between_members_as_percent_of_their_mean_size": null}, "B2GP-PLYP-D3(BJ) against ωB97M-V": {"on_each_member's_sign": {"agree": 3, "disagree": 0}, "on_each_pair's_order": {"agree": 0, "disagree": 0, "too_close_to_tell": 3}, "mean_difference": -0.113, "mean_absolute_difference_as_percent_of_the_mean_size": 12.9, "mean_absolute_difference_in_changes_between_members_as_percent_of_their_mean_size": null}}}, {"quantity": "the peak of the total cross section for ionisation by electrons, in Å²", "methods_and_checks": ["The binary-encounter-Bethe (BEB) model, on PySCF's Hartree–Fock orbitals with its threshold moved to DFT's ionisation energy, or on G₀W₀'s levels from ωB97X-D3(BJ). Both have core potentials beyond Ne. On 1 measured peak cross section of a transition metal's compound, BEB on Hartree–Fock's levels is off by 0.30 Å² (2.0%), but that is too few to judge."], "members": [{"member": "MoF2", "BEB on Hartree–Fock's levels": 6.38, "BEB on G₀W₀'s levels": 7.78}, {"member": "Mo(NtBu)F2", "BEB on Hartree–Fock's levels": 17.3, "BEB on G₀W₀'s levels": 20.4}, {"member": "Mo(NtBu)2F2", "BEB on Hartree–Fock's levels": 28.8, "BEB on G₀W₀'s levels": 33.6}], "agreement": {"BEB on G₀W₀'s levels against BEB on Hartree–Fock's levels": {"on_each_member's_sign": {"agree": 3, "disagree": 0}, "on_each_pair's_order": {"agree": 3, "disagree": 0}, "mean_difference": 3.1, "mean_absolute_difference_as_percent_of_the_mean_size": 17.7, "mean_absolute_difference_in_changes_between_members_as_percent_of_their_mean_size": 15.2}}}, {"quantity": "the mean static electronic polarisability, in Å³", "methods_and_checks": ["ωB97M-V without its VV10 term, in PySCF, with all electrons in x2c-TZVPPall and diffuse functions. The polarisability is the electronic part alone, from the dipole in small static fields. The check that follows covers only the members that are marked as within it. On 16 measured polarisabilities (of hydrides, halides, three metallocenes and OsO4), ωB97M-V is off by a mean of 0.31 Å³ (3.6%), which passes the limit of 6% that was set beforehand, as do its trends."], "members": [{"member": "MoF2", "ωB97M-V": 6.54}, {"member": "Mo(NtBu)F2", "ωB97M-V": 14.6}, {"member": "Mo(NtBu)2F2", "ωB97M-V": 23.7}]}]}